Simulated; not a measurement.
{"subject": "Diffusion of one Mo adatom on Hf(0001)", "series": ["Adatoms on Hf(0001), in which the adatom changes", "Mo adatoms on metals' close-packed faces, in which the substrate's metal changes"], "substrate": "The cell has Hf₆₄ and one adatom, in 12.64 × 12.64 Å at 60°, and is 22.8 Å high. It was cut from the hcp crystal (a = 3.160 Å in PBEsol, and r²SCAN+rVV10's c/a of 1.577), with close-packed rows along x, and its lowest 32 atoms are held. The clean slab was relaxed in each semilocal method, also from one random shake, which found nothing lower by over 0.02 eV. No other reconstruction was tried, whatever the real face does.", "method": {"PBEsol": "Plane-wave PAW in the DFT code, with a cutoff of 420 eV (the middle of a smooth one), 3 × 3 k-points centred on Γ, Gaussian smearing of 0.15 eV extrapolated to zero, and a dipole correction. Spin is collinear, with a free moment. Each site and saddle is converged to 0.03 eV/Å on DFT's own forces, and each saddle's DFT curvature along its path is negative or nearly zero, unless a doubt says otherwise. Forces had an SCF tolerance of 1e-6 eV an atom, which is looser than the default. Each energy had the default, and the program's search for lower electronic states. In a magnetic slab that search keeps the order of the slab's moments.", "r²SCAN+rVV10": "Converged in the same way at its own lattice constant (+0.8%), with a cutoff of 450 eV. Its points began at PBEsol's, and it had no search of its own for other sites or paths.", "RPBE": "Converged in the same way at its own lattice constant (+2.3%), with a cutoff of 420 eV. Its points began at PBEsol's, and it had no search of its own for other sites or paths.", "search": "The learned potential PET-MAD-S v1.6.0 and then PET-OMAD-S v1.0.0, corrected to this case's 14 PBEsol points, proposed the structures. From 6 unlike places it found 1 site and traced 1 path between sites, and 2 exchanges with one surface atom, of which DFT followed the lowest if it came within about 0.6 eV of the hops. Every energy here is DFT's, but which sites a saddle joins, and the stability of each point in other directions, rest on that corrected potential. An exchange that DFT didn't follow can still end far below the adatom's lowest site.", "left_out": "The energies have no zero-point or thermal part, and no spin–orbit coupling. The cell is neutral, and the surface has no defects but those named."}, "known_errors": ["Against 87 measured barriers on flat faces, mostly of metals, r²SCAN+rVV10's median error is 26% (0.08 eV), more often too high than too low, which misses our mark of 20%. Between cases that share an adatom or a substrate and differ by over 0.1 eV, it has the right order in 169 of 186 pairs, with a mean error of 47% of the mean difference. The measurements have errors too, and those of different laboratories sometimes differ severalfold. On the 67 that all three have, the median errors are 25% in r²SCAN+rVV10, 26% in PBEsol and 19% in RPBE.", "Against 26 measured adsorption energies of metal atoms, nearly all on metals, r²SCAN+rVV10's median error is 26% (0.53 eV; always guessing the measured median gives 15%), and it binds too strongly in 21. That misses our mark of 10%.", "A harder search from other starts, begun on another potential, was made for 24 random cases of this sort. It changed none of 31 barriers by over 0.03 eV, and 2 more had a value in only one of the searches. Rearranged structures are only met by chance, and it met one over 0.1 eV below the usual search's lowest in 1 of those cases. In one its lowest site was 1.6 eV (20%) higher.", "In 15 random cases on flat metals, two more layers with a finer k-mesh and more vacuum changed barriers by a mean of 0.01 eV (2% of their mean size) and at most 0.03 eV, and adsorption energies by a mean of 0.04 eV (1% or less of their mean size) and at most 0.14 eV. In 1 case the larger cell gave no barrier. In one more the two cells' lowest sites were unlike structures, 2.8 eV apart.", "In 11 random cases on flat metals, a wider cell changed barriers by a mean of 0.01 eV (3% of their mean size) and at most 0.07 eV, and adsorption energies by a mean of 0.04 eV (1% of their mean size) and at most 0.11 eV. In one more the two cells' lowest sites were unlike structures, 1.1 eV apart."], "meanings": "An adsorption energy is from the clean slab and the free atom, and is negative where the atom binds. A barrier for hopping is the highest saddle on the lowest route that was found from the adatom's lowest site to a copy of it, less that site's energy. A structure counts as rearranged, and not as a site, if an atom of the slab has left its place, or if the adatom lies over 2 Å below where it would touch the slab from above (by covalent radii).", "doubts": ["Some of these results are doubtful; see the notes after them."], "energies_eV": {"barrier for hopping, in the easiest direction": {"PBEsol": 0.288, "r²SCAN+rVV10": 0.069, "RPBE": 0.113}, "adsorption energy": {"PBEsol": -4.921, "r²SCAN+rVV10": -3.94, "RPBE": -3.649}}, "agreement_between_methods": ["The barrier for hopping spans 0.219 eV among these 3 methods, or 140% of their mean size.", "The adsorption energy spans 1.272 eV among these 3 methods, or 31% of their mean size.", "They agree on the sign of each energy that more than one of them gives."], "rates_per_second": {"about": "At 25, 100, 250 and 400 °C, for crossing one copy of that saddle from the site that its barrier counts from, by transition-state theory with no tunnelling or recrossing. Every method takes PBEsol's prefactors, which treat the adatom alone, on a held slab, as a quantum harmonic oscillator. The prefactors haven't been checked against measurements, and an error of 0.1 eV in a barrier changes a rate 49-fold at 25 °C and 5.6-fold at 400 °C.", "hopping, in the easiest direction": {"prefactor": "2.2e12, 2.2e12, 2.1e12, 2.1e12 (from vibrations of 2.4, 2.4 and 5.4 THz at the site, and 2.8 and 5.0 THz across the saddle)", "note": "The barrier is under 3 kT from 25 °C in r²SCAN+rVV10, and from 250 °C in RPBE. The motion is then no longer by separate hops, and the rate is only a scale.", "PBEsol": "2.9e7, 2.8e8, 3.6e9, 1.5e10", "r²SCAN+rVV10": "1.5e11, 2.5e11, 4.6e11, 6.5e11", "RPBE": "2.7e10, 6.4e10, 1.8e11, 3.1e11", "fastest_over_slowest": "5.0e3, 9.1e2, 1.3e2, 44"}}, "routes_in_PBEsol": {"barrier for hopping, in the easiest direction": "Routes of this height span the whole plane. On the corrected potential one of them has 1 move, of 3.2 Å, and advances by (-1.6, -2.7) Å."}, "sites_and_saddles_in_PBEsol": {"lowest site": {"place": "an fcc hollow (above no atom of the second layer)", "nearest_neighbours_A": "3 Hf at 2.53", "height_over_the_clean_slab's_outermost_atom_A": 1.7, "most_displaced_atom_of_the_slab": "Hf, by 0.13 Å", "adatom's_Hirshfeld_moment_muB": 0.0, "change_in_the_work_function_eV": -0.11, "atoms_around_the_adatom_A": "Mo 0.00 0.00 0.00; Hf -1.57 0.91 -1.76; Hf 0.01 -1.82 -1.76; Hf 1.58 0.91 -1.76; Hf -3.07 -1.78 -1.61; Hf 0.01 3.56 -1.61; Hf 3.09 -1.78 -1.61"}, "saddle of the hop": {"energy_over_the_lowest_site_eV": 0.288, "place": "0.4 Å from an hcp hollow (above an atom of the second layer)", "nearest_neighbours_A": "1 Hf at 2.46, 2 Hf at 2.62", "height_over_the_clean_slab's_outermost_atom_A": 1.68, "most_displaced_atom_of_the_slab": "Hf, by 0.24 Å", "adatom's_Hirshfeld_moment_muB": 0.0, "change_in_the_work_function_eV": -0.13, "adatom's_rough_share_of_the_motion_along_the_path": 0.76, "atoms_around_the_adatom_A": "Mo 0.00 0.00 0.00; Hf 1.34 -0.77 -1.91; Hf -1.92 -0.69 -1.65; Hf -0.36 2.01 -1.65; Hf -0.29 -3.39 -1.58; Hf 2.79 1.96 -1.58; Hf -0.35 0.21 -4.13"}}, "clean_surface": {"work_function_eV": {"PBEsol": 4.44, "r²SCAN+rVV10": 4.34, "RPBE": 4.19}, "top_layer's_d_band_centre_from_the_Fermi_level_eV": {"PBEsol": {"Hf": 1.63}}, "largest_Hirshfeld_moment_of_an_atom_muB": {"PBEsol": 0.0, "r²SCAN+rVV10": 0.88, "RPBE": 0.59}}, "free_atom": {"moment_muB": {"PBEsol": 6.0, "r²SCAN+rVV10": 6.0, "RPBE": 6.0}}, "notes_on_the_results": {"doubts": ["The methods give the adatom unlike spins at its lowest site, with 0.0 μB in PBEsol, 2.7 μB in r²SCAN+rVV10 and 1.7 μB in RPBE.", "The clean slab is magnetic in r²SCAN+rVV10 (up to 0.88 μB on an atom) and RPBE (up to 0.59 μB on an atom), but not in PBEsol. That magnetism may be an error of the functional, which its values then carry."]}, "run_times": ["r²SCAN+rVV10 relaxation of a bulk metal in the DFT code (2 atoms): 16 s on 8 vCPUs (AMD EPYC).", "r²SCAN+rVV10 relaxation of a clean slab (64 atoms): 4,021 s on 16 vCPUs (AMD EPYC).", "PBEsol relaxation of a bulk metal in the DFT code (2 atoms): 10 s on 8 vCPUs (AMD EPYC).", "PBEsol relaxation of a clean slab, 2 runs (64 atoms): 178 to 655 s each on 16 vCPUs (AMD EPYC).", "search for sites and paths on the learned potential PET-MAD-S v1.6.0 (65 atoms): 205 s on 8 vCPUs (AMD EPYC).", "PBEsol single points that steer the search in the DFT code, 2 runs (65 atoms): 492 to 618 s each on 16 vCPUs (AMD EPYC, Intel Xeon).", "search for sites and paths on the learned potential PET-OMAD-S v1.0.0, corrected to the DFT points so far, 3 runs (65 atoms): 71 to 310 s each on 8 vCPUs (AMD EPYC, Intel Xeon).", "PBEsol points that settle a minimum, and its search for lower states, in the DFT code, 2 runs (65 atoms): 1,934 to 2,800 s each on 16 vCPUs (Intel Xeon).", "PBEsol points that settle a saddle, and its search for lower states, in the DFT code (65 atoms): 3,068 s on 16 vCPUs (Intel Xeon).", "PBEsol single point of a clean slab, with the search for lower states, in the DFT code (64 atoms): 679 s on 16 vCPUs (AMD EPYC).", "PBEsol states of a free atom in the DFT code (1 atoms): 10 s on 8 vCPUs (AMD EPYC).", "PBEsol single points for the adatom's vibrations in the DFT code, 2 runs (65 atoms): 279 to 285 s each on 16 vCPUs (AMD EPYC).", "r²SCAN+rVV10 single point of a clean slab, with the search for lower states, in the DFT code (64 atoms): 1,339 s on 16 vCPUs (AMD EPYC).", "r²SCAN+rVV10 states of a free atom in the DFT code (1 atoms): 25 s on 8 vCPUs (AMD EPYC).", "convergence of a site or saddle in the DFT code, with no result as it ran out of memory, 2 runs: 3,069 to 4,386 s each on 16 vCPUs (Intel Xeon).", "r²SCAN+rVV10 points that settle a saddle, and its search for lower states, in the DFT code (65 atoms): 3,363 s on 32 vCPUs (AMD EPYC).", "r²SCAN+rVV10 points that settle a minimum, and its search for lower states, in the DFT code (65 atoms): 3,634 s on 16 vCPUs (AMD EPYC).", "RPBE relaxation of a bulk metal in the DFT code (2 atoms): 22 s on 8 vCPUs (AMD EPYC).", "RPBE relaxation of a clean slab, 2 runs (64 atoms): 407 to 859 s each on 16 vCPUs (AMD EPYC).", "RPBE single point of a clean slab, with the search for lower states, in the DFT code (64 atoms): 857 s on 16 vCPUs (AMD EPYC).", "RPBE states of a free atom in the DFT code (1 atoms): 9 s on 8 vCPUs (AMD EPYC).", "RPBE points that settle a saddle, and its search for lower states, in the DFT code (65 atoms): 1,631 s on 32 vCPUs (AMD EPYC).", "RPBE points that settle a minimum, and its search for lower states, in the DFT code (65 atoms): 2,295 s on 16 vCPUs (Intel Xeon)."]}